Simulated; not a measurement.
{"formula": "SrCaMgAs2", "space_group": "Cmc2_1", "property": "Seebeck coefficient against doping and temperature", "of": {"carriers": "holes"}, "method": {"name": "Boltzmann equation at a constant relaxation time, on HSE06's bands with spin–orbit coupling, as our own script fitted them to its levels and r²SCAN's", "program": "The DFT code and BoltzTraP2 26.3.1", "known_error": "In our only tests with gaps over 1 eV in r²SCAN, on three oxides and TiCoSb, whose gaps reach 2.2 eV, it fell short of all 14 measured coefficients, typically by a third. Our checks add no k-points between the lines that a note describes, so a value can occasionally be off by several times what they show, above all where many bands cross near an edge, as in a supercell."}, "notes": ["Each mass is that of one parabolic band with as many holes and the same conductivity or Seebeck coefficient.", "The values without an axis are for grains of all orientations side by side.", "While one sign of carrier conducts, the coefficient depends on how the relaxation time changes with energy, and not on its length. The second set of values has scattering in proportion to the density of states, which in doped crystals missed measurements by more, nearly always falling short, and sometimes had the wrong sign.", "Doping only moves the Fermi level in the static crystal's bands, which is crude at 10²¹ per cm³. Phonon drag and polarons are left out, and whether the crystal can be so doped or so heated isn't calculated.", "The remaining notes are on the crystal's structure and ground state.", "The gap in r²SCAN+rVV10 is typically 20 to 30% too narrow, by our tests."], "values": {"net_doping_per_cm3": [1e+18, 1e+19, 1e+20, 1e+21], "seebeck_coefficient_microvolt_per_K": {"300 K": [397, 208, 73, 29], "600 K": [501, 307, 141, 60], "900 K": [574, 377, 199, 88]}, "seebeck_coefficient_with_scattering_by_density_of_states_microvolt_per_K": {"300 K": [341, 153, 27, 4], "600 K": [430, 236, 68, 4], "900 K": [489, 293, 111, 10]}, "seebeck_coefficient_by_axis_microvolt_per_K": {"a": {"300 K": [407, 220, 88, 38], "600 K": [528, 334, 170, 78], "900 K": [612, 416, 238, 114]}, "b": {"300 K": [405, 215, 74, 23], "600 K": [505, 310, 139, 65], "900 K": [574, 378, 197, 102]}, "c": {"300 K": [394, 205, 68, 25], "600 K": [494, 300, 132, 48], "900 K": [562, 366, 186, 68]}}, "conductivity_over_relaxation_time_1e18_per_ohm_m_s": {"300 K": [0.069, 0.66, 5.1, 26], "600 K": [0.055, 0.54, 4.5, 26], "900 K": [0.045, 0.44, 3.9, 25]}, "conductivity_over_relaxation_time_by_axis_1e18_per_ohm_m_s": {"a": {"300 K": [0.03, 0.29, 2.6, 23], "600 K": [0.027, 0.27, 2.6, 23], "900 K": [0.026, 0.26, 2.5, 22]}, "b": {"300 K": [0.032, 0.32, 2.6, 11], "600 K": [0.027, 0.27, 2.3, 12], "900 K": [0.022, 0.22, 2.0, 12]}, "c": {"300 K": [0.14, 1.4, 10, 44], "600 K": [0.11, 1.1, 8.8, 42], "900 K": [0.086, 0.84, 7.3, 39]}}, "undoped_seebeck_coefficient_microvolt_per_K": {"900 K": -245}, "undoped_seebeck_coefficient_with_scattering_by_density_of_states_microvolt_per_K": {"900 K": -402}, "undoped_seebeck_coefficient_by_axis_microvolt_per_K": {"a": {"900 K": -728}, "b": {"900 K": -138}, "c": {"900 K": 444}}, "undoped_conductivity_over_relaxation_time_1e18_per_ohm_m_s": {"900 K": 0.00042}, "undoped_conductivity_over_relaxation_time_by_axis_1e18_per_ohm_m_s": {"a": {"900 K": 0.00065}, "b": {"900 K": 0.00018}, "c": {"900 K": 0.00043}}, "undoped_carriers_of_each_sign_per_cm3": {"900 K": 3500000000000000.0}, "fermi_level_below_the_valence_band_top_eV": {"300 K": [-0.06, 0.01, 0.13, 0.4], "600 K": [-0.18, -0.05, 0.11, 0.39], "900 K": [-0.33, -0.14, 0.06, 0.37]}, "conductivity_mass_in_electron_masses": {"300 K": [0.41, 0.43, 0.55, 1.1], "600 K": [0.51, 0.52, 0.62, 1.1], "900 K": [0.63, 0.64, 0.72, 1.1]}, "seebeck_mass_in_electron_masses": {"300 K": [0.47, 0.48, 0.54, 0.96], "600 K": [0.53, 0.54, 0.6, 1.0], "900 K": [0.62, 0.63, 0.68, 1.0]}, "highest_power_factor_over_relaxation_time_1e10_W_per_m_K2_s": {"300 K": 3.2, "600 K": 9.2, "900 K": 19}, "doping_at_that_power_factor_per_cm3": {"300 K": 3e+19, "600 K": 5e+20, "900 K": 8e+20}, "seebeck_coefficient_at_that_power_factor_microvolt_per_K": {"300 K": 139, "600 K": 78, "900 K": 96}, "with_a_coefficient_of_at_least_100_microvolt_per_K": {"highest_power_factor_over_relaxation_time_1e10_W_per_m_K2_s": {"600 K": 9.1, "900 K": 19}, "doping_at_that_power_factor_per_cm3": {"600 K": 2e+20, "900 K": 7e+20}, "seebeck_coefficient_at_that_power_factor_microvolt_per_K": {"600 K": 101, "900 K": 101}}, "gap_of_these_bands_eV": 1.49}, "structure": {"cell": {"a": 4.376, "b": 16.999, "c": 7.066}, "sites": [["Sr", "4a", 0, 0.1994, 0], ["Ca", "4a", 0, 0.0282, 0.309], ["Mg", "4a", 0, 0.404, 0.1455], ["As", "4a", 0, 0.1695, 0.5476], ["As", "4a", 0, 0.4419, 0.519]], "relaxed_in": "r²SCAN+rVV10", "starting_structure": "a calculated one, made by putting other elements into a structure from the Materials Project or the Crystallography Open Database and relaxing it with the learned potential PET-OMat"}, "ground_state": {"method": "r²SCAN+rVV10", "program": "dft", "energy_above_hull_meV_per_atom": 0, "magnetic_order": "none"}, "notes_on_the_results": {"notes": ["The bands are r²SCAN's, corrected by a fit to HSE06's own levels at 42 k-points. Near the edges the fit misses a point that is left out of it by about 4 meV, on average.", "The bands have a gap of 1.49 eV, against a gap of 1.27 eV in r²SCAN with spin–orbit coupling.", "Within 0.3 eV of their top, the valence bands have maxima at Γ (one valley) and at Γ (one valley, 0.25 eV lower).", "The sums count the calculated bands' states within 1.2 eV of the band edges, with BoltzTraP2's limit on the Fermi function's argument (fd._FD_XMAX) set to 60. For the second set, our script finds the mean squared velocity at each energy in bins of 0.005 meV, on up to eight randomly shifted k-meshes.", "BoltzTraP2 interpolated the bands from 342 k-points that symmetry leaves distinct, and misses further points near the edges by about 1 meV. The crystal's lattice planes lie up to 8.5 Å apart, so each k-point near a band edge was put on a line of 12 across the zone, at right angles to those planes. As a check, the sums were repeated with lines of half as many, and with a Fourier series that is smoother from one line to the next, each time with other random shifts. That changes the given tables of Seebeck coefficients and conductivities by 2% or less, with a coefficient's size taken as at least 86 μV/K and at most 500.", "The undoped values hang on the gap, and the coefficient above all on the assumption that electrons and holes have the same relaxation time. At 900 K they hold only for a perfect crystal, since a real one's defects can outnumber so few carriers. At 300 and 600 K so few carriers cross the gap that they aren't given.", "The highest power factor is sought among the dopings of 10¹⁷ to 10²¹ per cm³ that give the coefficient the carriers' own sign, and leave the Fermi level within 0.5 eV of the gap. At 600 and 900 K its coefficient is under 100 μV/K in size, so the carriers' own conduction of heat would leave a poor thermoelectric."]}, "run_times": {"this_property": ["r²SCAN single point, 2 runs (10 atoms): 12 s (40 k-points) and 20 s (162 k-points) on 4 vCPUs (AMD EPYC).", "r²SCAN single point with band energies, 3 runs (10 atoms, 40 k-points): from 12 s (bands at 8 k-points) to 24 s (bands at 63 k-points) on 4 vCPUs (AMD EPYC), summing to 53 s.", "r²SCAN+SOC single point with band energies, 5 runs (10 atoms, 40 k-points): from 20 s (bands at 8 k-points) to 78 s (bands at 78 k-points) on 16 vCPUs (Intel Xeon), summing to 3.6 min.", "Gaussian-process model of a hybrid's correction to the bands, 3 runs: 1 to 2 s each on 4 vCPUs (AMD EPYC), summing to 4 s.", "HSE06+SOC single point with band energies, 3 runs (10 atoms, 36 k-points, light settings): from 68 s to 1.7 min (both of those: bands at 9 k-points) on 32 vCPUs, summing to 4.3 min.", "r²SCAN+SOC single point with band energies, 2 runs (10 atoms, 40 k-points): 3.0 min (bands at 88 k-points) and 3.2 min (bands at 87 k-points) on 16 vCPUs (Intel Xeon).", "BoltzTraP2, band interpolation and Boltzmann transport, 3 runs (10 atoms, 16 bands): from 22 s (342 irreducible k-points) to 34 s (249 irreducible k-points) on 4 vCPUs (Intel Xeon), summing to 87 s.", "BoltzTraP2, band interpolation and search for valleys (10 atoms, 16 bands, 173 irreducible k-points): 4 s on 4 vCPUs (Intel Xeon).", "Together these used 5.1 vCPU-hours."]}}